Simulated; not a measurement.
{"formula": "Ni3InSn5", "space_group": "C2/m", "property": "plasma frequency and Fermi velocity", "method": {"name": "r²SCAN", "program": "The DFT code and BoltzTraP2 26.3.1", "known_error": "In our tests on 28 metals, its plasma frequencies missed the measured ones by 13% in the median and were mostly too high, most of all in the magnets Fe and FeSn, at 1.7 and 2.6 times the measured."}, "notes": ["The sums over the Fermi surface are at 300 K, without spin–orbit coupling. The plasma frequency is Drude's, unscreened. All electrons are taken to have one mean free path λ, which isn't calculated. Correlations that make electrons heavier are left out.", "The remaining notes are on the crystal's structure and ground state.", "r²SCAN puts grey tin, the reference for Sn, about 0.1 eV per atom too far below white tin, the metal (against the real difference in Mehl et al., arXiv:2010.07168). So a metal's formation energy can be about 0.1 eV too high for each Sn atom, as our fit to measured intermetallics also finds, with a wide scatter. That changes its energy above the hull only where elemental Sn is a competing phase."], "caution": "Some of these results are doubtful; see the notes after them.", "structure": {"cell": {"a": 11.183, "b": 8.53, "c": 9.323, "beta": 118.06}, "sites": [["Ni", "2a", 0, 0, 0], ["Ni", "2c", 0, 0, 0.5], ["Ni", "4i", 0.3314, 0, 0.8316], ["Ni", "4i", 0.337, 0, 0.3301], ["In", "4i", 0.0992, 0, 0.3092], ["Sn", "4g", 0, 0.2901, 0], ["Sn", "4i", 0.2338, 0, 0.0239], ["Sn", "4i", 0.4251, 0, 0.6359], ["Sn", "8j", 0.1625, 0.2102, 0.6639]], "relaxed_in": "r²SCAN", "starting_structure": "a calculated one from the Alexandria database"}, "values": {"plasma_frequency_eV": 4.66, "rms_fermi_velocity_1e5_m_per_s": 8.04, "resistivity_times_mean_free_path_1e-16_ohm_m2": 19.3, "lowest_plasma_frequency_eV": 4.05, "highest_plasma_frequency_eV": 5.54, "resistivity_times_mean_free_path_along_best_axis_1e-16_ohm_m2": 14.3, "resistivity_times_mean_free_path_along_worst_axis_1e-16_ohm_m2": 24.4}, "ground_state": {"method": "r²SCAN", "program": "dft", "energy_above_hull_meV_per_atom": 82, "magnetic_order": "none"}, "notes_on_the_results": {"notes": ["The plasma frequency is 5.54 eV at 2° from [101], 4.23 along b and 4.05 at 14° from [10−1], with a root mean square of 4.66. On their own k-mesh, these sums have 0.28 states per eV and atom at the Fermi level.", "The resistivity times λ is 14.3 × 10⁻¹⁶ Ω m² along [101], 22.6 along b and 24.4 at 12° from [10−1], with a harmonic mean of 19.3.", "A check of the slopes at some points suggests that the interpolation makes the plasma frequency about 4% too low."]}, "run_times": {"this_property": ["r²SCAN single point with band energies, 24 runs (18 atoms, 147 k-points): from 32 s (bands at 59 k-points) to 5.0 min (bands at 846 k-points) on 16 vCPUs, summing to 62 min.", "BoltzTraP2, band interpolation and Boltzmann transport, 5 runs (18 atoms): from 3 s (6 bands, 59 irreducible k-points) to 42 s (8 bands, 2,991 irreducible k-points) on 4 vCPUs (Intel Xeon), summing to 66 s.", "BoltzTraP2, band interpolation and Boltzmann transport (18 atoms, 8 bands, 8,455 irreducible k-points): 3.2 min on 32 vCPUs (AMD EPYC).", "Together these used 18 vCPU-hours."]}}